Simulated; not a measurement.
{"formula": "Sc4FeIr3", "space_group": "I4/mmm", "property": "orbital make-up of the electronic states", "method": {"name": "r²SCAN, with Löwdin's projections of the states", "program": "our DFT code", "known_error": "In our tests on 61 crystals, our DFT code and VASP agreed within 0.05 eV on a centre and 1 point on a share nine times in ten, but another choice of orbitals often changes a share by 10 to 60% of itself, and typically moves a centre by 0.1 eV, or by 0.3 for an early metal's d and 0.7 for a metal's p."}, "notes": ["Our DFT code projects the states on free atoms' orbitals, made orthogonal by Löwdin's method, and our own script averages over energy, so counts and shares are approximate.", "A shell's centre is the mean energy of the middle 80% of its filled states, over all its element's atoms, and its marks are the means around their 10% and 90% points. Its count includes its share of the bonds, so a formally empty shell has one too.", "Energies are from the Fermi level, and states are counted down to −12 eV, or −17 for Sc 3d. A shell may have gaps between its marks, so its centre is a mean and needn't be a level. Weight in a distant band can pull a mark far out, and the centre too.", "Densities of states are of both spins, and are converged to about 5%, except beside narrow peaks and in dips. Those at the Fermi level are averaged over about 0.1 eV, so beside a steep edge they take in its tail.", "The rest of the states lies in shells that aren't named, such as most elements' outer s, or in no orbital, as between the atoms. Most metals' empty p shells aren't projected on, so their neighbours' counts and shares take in part of that weight.", "The d shell of Sc is wide enough to take in part of the neighbours' states, so its weight in the filled states and at the Fermi level can be too high.", "These states are calculated without spin–orbit coupling, which would split Ir 5d.", "The remaining notes are on the crystal's structure and ground state.", "r²SCAN puts the magnetic metals Cr, Fe and Co too low in energy beside many of their compounds, so one that has been made can seem unstable, most of all where that element is among its competing phases.", "r²SCAN can give a metal moments that are too large, or that the real one lacks, and can choose the wrong order."], "structure": {"cell": {"a": 4.484, "c": 13.204}, "sites": [["Sc", "8g", 0, 0.5, 0.1259], ["Fe", "2a", 0, 0, 0], ["Ir", "2b", 0, 0, 0.5], ["Ir", "4e", 0, 0, 0.2492]], "relaxed_in": "r²SCAN", "starting_structure": "a calculated one from the Alexandria database"}, "values": {"filled_shells": {"Sc 3d": {"electrons_per_atom": 1.9, "centre_eV": -2.52, "lower_mark_eV": -4.5, "upper_mark_eV": -0.6}, "Fe 3d": {"electrons_per_atom": 6.8, "centre_eV": -1.93, "lower_mark_eV": -3.5, "upper_mark_eV": -0.5}, "Ir 5d": {"electrons_per_atom": 8.1, "centre_eV": -2.94, "lower_mark_eV": -4.2, "upper_mark_eV": -1.7}}, "states_at_the_fermi_level_per_eV_per_atom": 0.24, "mean_states_per_eV_per_atom_in_ranges_from_the_fermi_level": {"−1.5 to 0 eV": 0.63, "−0.3 to 0 eV": 0.29, "0 to 0.3 eV": 0.24, "0 to 1.5 eV": 0.57}, "shares_at_the_fermi_level_percent": {"Sc 3d": 35, "Ir 5d": 19, "Fe 3d": 10, "the rest": 35}, "states_at_the_fermi_level_per_eV_per_atom_of_its_element": {"Sc 3d": 0.17, "Fe 3d": 0.19, "Ir 5d": 0.13}}, "ground_state": {"method": "r²SCAN", "program": "our DFT code", "energy_above_hull_meV_per_atom": 48, "magnetic_order": "antiferromagnetic"}, "notes_on_the_results": {"notes": ["Within 1.5 eV of the Fermi level the density of states, per eV and atom and averaged over about 0.1 eV, is highest (1.10) at −0.50 eV. It stays above half of that from −0.97 to −0.33 eV. Within 1.5 eV of the Fermi level it is lowest (0.22) at +0.10 eV."]}, "run_times": {"this_property": ["Our DFT code, r²SCAN single point with density of states (16 atoms, 6×6×6 k-mesh, 1,584-point k-mesh for the density of states, spin-polarised): 80 s on 16 vCPUs (AMD EPYC)."]}}